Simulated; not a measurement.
{"formula": "Cs2HAsO4·2H2O", "space_group": "P2_1/c", "property": "band gap", "method": {"name": "HSE06, without phonons or spin–orbit coupling, but for the values that name the coupling", "program": "dft"}, "notes": ["HSE06's band edges were sought on its k-mesh, at points where the ground state's bands lie at or near their edges, and where its own levels pointed to a narrower gap. So a place that symmetry doesn't fix is usually taken from those bands, and is only rough.", "Coordinates of k are in the reciprocal axes of the conventional cell."], "structure": {"cell": {"a": 7.787, "b": 14.315, "c": 8.196, "beta": 118.1}, "sites": [["Cs", "4e", 0.2409, 0.2322, 0.2448], ["Cs", "4e", 0.2491, 0.5803, 0.7528], ["H", "4e", 0.1481, 0.0791, 0.454], ["H", "4e", 0.1829, 0.0264, 0.8792], ["H", "4e", 0.2758, 0.7359, 0.4866], ["H", "4e", 0.3212, 0.0287, 0.6223], ["H", "4e", 0.3544, 0.0772, 0.0488], ["As", "4e", 0.2463, 0.6405, 0.2398], ["O", "4e", 0.0744, 0.5763, 0.2558], ["O", "4e", 0.1481, 0.7174, 0.0647], ["O", "4e", 0.2167, 0.0831, 0.9562], ["O", "4e", 0.2856, 0.0861, 0.5472], ["O", "4e", 0.3672, 0.7058, 0.4452], ["O", "4e", 0.4247, 0.5768, 0.2355]], "relaxed_in": "r²SCAN", "starting_structure": "a measured one from the Crystallography Open Database"}, "values": {"band_gap_eV": 6.06, "gap_type": "indirect, but nearly direct", "valence_top_at": "near k = (0.35, 0, −0.31)", "conduction_bottom_at": "Γ", "least_direct_gap_eV": 6.08, "least_direct_gap_at": "Γ", "band_gap_with_spin_orbit_eV": 6.06}, "ground_state": {"method": "r²SCAN", "program": "dft", "energy_above_hull_meV_per_atom": 0, "band_gap_eV": 4.93, "magnetic_order": "none"}, "notes_on_the_results": {"notes": ["Spin–orbit coupling doesn't change the gap in r²SCAN on this structure, and so is taken not to change HSE06's."], "on_the_method": {"known_error": "In our tests on 19 crystals other than halides to which it gave over 6 eV, HSE06 missed the measured gap, mostly an edge of absorption, by 0.65 eV on average, and was usually too narrow."}}, "run_times": {"this_property": ["HSE06 single point with band energies (56 atoms, 10 k-points, bands at 7 k-points): 44 s on 32 vCPUs (AMD EPYC).", "r²SCAN+SOC single point with band energies (56 atoms, 20 k-points, with a search for the band edges over many further k-points): 53 s on 16 vCPUs (AMD EPYC).", "Together these used 38 vCPU-minutes.", "Of these, the runs added for a study of the band edges with spin–orbit coupling (methods run: r²SCAN+SOC) used 14 vCPU-minutes.", "A calculation may also rest on runs that weren't added for it."]}}